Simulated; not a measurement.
{"series": "on α-cristobalite SiO₂(101) with 4.9 single silanols per nm²: first HfL₄ binds at O–H and loses L as HL; and in this step N₂H₄ replaces the grafted group's L with NHNH₂, releasing HL", "what_changes": "the ligand L", "about": "These values are gathered from the members' own records, and the series may have further members that aren't given here. A pair of members is compared in the methods that have both. The methods disagree on it if two put it in opposite orders, each by more than any stated margin, and it's otherwise too close to tell if one is within that margin. Signs are counted likewise. A percentage is null where the mean size is within the margin. Agreement between methods doesn't show that they're right.", "quantities": [{"quantity": "the adsorption energy, in eV", "methods_and_checks": ["Plane-wave PAW DFT on slabs in the DFT code, with no zero-point terms. A learned potential proposed the structures, r²SCAN+rVV10 converged them, and any other method is a single point on those. This sort of step missed our check against measurements. Against 4 measured apparent activation energies, of silanes with silica's OH and of water with Al–CH₃, with zero-point terms added, r²SCAN+rVV10 was off by 0.27 eV on average (31% of their mean size), and too low in 2. On the same structures the error was 0.26 eV (30%) in HSE06-D3(BJ), 0.28 eV (33%) in rev-vdW-DF2, 0.48 eV (56%) in RPBE. Of 5 differences over 0.3 eV between those cases, r²SCAN+rVV10 had the right sign in 3, and was off by 0.45 eV (55%) on average. One reference was measured in supercritical CO₂, and one is our slope through two measured rates. No barrier of a metal precursor, or on a nitride, was checked. As a rough test of energies, one molecule's ligand exchanges in r²SCAN+rVV10 released this share of a whole cycle's measured heat, which includes the film's condensation: 72% for Al₂O₃. RPBE has no dispersion term, so can put a state that dispersion binds, as it does a large adsorbed molecule, far too high. The methods' agreement is therefore also counted without it."], "members": [{"member": "Cl", "note": "Its own record lists a doubt.", "r²SCAN+rVV10": -1.46, "HSE06-D3(BJ)": -1.38, "rev-vdW-DF2": -1.34, "RPBE": -0.7, "ωB97M-V": -1.38}, {"member": "NEtMe", "note": "Its own record lists a doubt.", "r²SCAN+rVV10": -1.11, "HSE06-D3(BJ)": -1.04, "rev-vdW-DF2": -1.03, "RPBE": -0.25, "ωB97M-V": -1.0}], "agreement": {"margin": 0.03, "all methods but RPBE": {"on_each_member's_sign": {"agree": 2, "disagree": 0}, "on_each_pair's_order": {"agree": 1, "disagree": 0}}, "all methods": {"on_each_member's_sign": {"agree": 2, "disagree": 0}, "on_each_pair's_order": {"agree": 1, "disagree": 0}}, "HSE06-D3(BJ) against r²SCAN+rVV10": {"on_each_member's_sign": {"agree": 2, "disagree": 0}, "on_each_pair's_order": {"agree": 1, "disagree": 0}, "mean_difference": 0.075, "mean_absolute_difference_as_percent_of_the_mean_size": 5.8, "mean_absolute_difference_in_changes_between_members_as_percent_of_their_mean_size": 2.9}, "rev-vdW-DF2 against r²SCAN+rVV10": {"on_each_member's_sign": {"agree": 2, "disagree": 0}, "on_each_pair's_order": {"agree": 1, "disagree": 0}, "mean_difference": 0.1, "mean_absolute_difference_as_percent_of_the_mean_size": 7.8, "mean_absolute_difference_in_changes_between_members_as_percent_of_their_mean_size": 11.4}, "ωB97M-V against r²SCAN+rVV10": {"on_each_member's_sign": {"agree": 2, "disagree": 0}, "on_each_pair's_order": {"agree": 1, "disagree": 0}, "mean_difference": 0.095, "mean_absolute_difference_as_percent_of_the_mean_size": 7.4, "mean_absolute_difference_in_changes_between_members_as_percent_of_their_mean_size": 8.6}, "RPBE against r²SCAN+rVV10": {"on_each_member's_sign": {"agree": 2, "disagree": 0}, "on_each_pair's_order": {"agree": 1, "disagree": 0}, "mean_difference": 0.81, "mean_absolute_difference_as_percent_of_the_mean_size": 63.0, "mean_absolute_difference_in_changes_between_members_as_percent_of_their_mean_size": 28.6}}}, {"quantity": "the reaction energy, in eV", "methods_and_checks": ["Plane-wave PAW DFT on slabs in the DFT code, with no zero-point terms. A learned potential proposed the structures, r²SCAN+rVV10 converged them, and any other method is a single point on those. This sort of step missed our check against measurements. Against 4 measured apparent activation energies, of silanes with silica's OH and of water with Al–CH₃, with zero-point terms added, r²SCAN+rVV10 was off by 0.27 eV on average (31% of their mean size), and too low in 2. On the same structures the error was 0.26 eV (30%) in HSE06-D3(BJ), 0.28 eV (33%) in rev-vdW-DF2, 0.48 eV (56%) in RPBE. Of 5 differences over 0.3 eV between those cases, r²SCAN+rVV10 had the right sign in 3, and was off by 0.45 eV (55%) on average. One reference was measured in supercritical CO₂, and one is our slope through two measured rates. No barrier of a metal precursor, or on a nitride, was checked. As a rough test of energies, one molecule's ligand exchanges in r²SCAN+rVV10 released this share of a whole cycle's measured heat, which includes the film's condensation: 72% for Al₂O₃. RPBE has no dispersion term, so can put a state that dispersion binds, as it does a large adsorbed molecule, far too high. The methods' agreement is therefore also counted without it."], "members": [{"member": "Cl", "note": "Its own record lists a doubt. In RPBE another of its products lies lower.", "r²SCAN+rVV10": 0.31, "HSE06-D3(BJ)": 0.38, "rev-vdW-DF2": 0.31, "RPBE": 0.54, "ωB97M-V": 0.32}, {"member": "NEtMe", "note": "Its own record lists a doubt.", "r²SCAN+rVV10": -0.28, "HSE06-D3(BJ)": -0.25, "rev-vdW-DF2": -0.28, "RPBE": -0.45, "ωB97M-V": -0.24}], "agreement": {"margin": 0.03, "all methods but RPBE": {"on_each_member's_sign": {"agree": 2, "disagree": 0}, "on_each_pair's_order": {"agree": 1, "disagree": 0}}, "all methods": {"on_each_member's_sign": {"agree": 2, "disagree": 0}, "on_each_pair's_order": {"agree": 1, "disagree": 0}}, "HSE06-D3(BJ) against r²SCAN+rVV10": {"on_each_member's_sign": {"agree": 2, "disagree": 0}, "on_each_pair's_order": {"agree": 1, "disagree": 0}, "mean_difference": 0.05, "mean_absolute_difference_as_percent_of_the_mean_size": 16.9, "mean_absolute_difference_in_changes_between_members_as_percent_of_their_mean_size": 6.8}, "rev-vdW-DF2 against r²SCAN+rVV10": {"on_each_member's_sign": {"agree": 2, "disagree": 0}, "on_each_pair's_order": {"agree": 1, "disagree": 0}, "mean_difference": 0.0, "mean_absolute_difference_as_percent_of_the_mean_size": 0.0, "mean_absolute_difference_in_changes_between_members_as_percent_of_their_mean_size": 0.0}, "ωB97M-V against r²SCAN+rVV10": {"on_each_member's_sign": {"agree": 2, "disagree": 0}, "on_each_pair's_order": {"agree": 1, "disagree": 0}, "mean_difference": 0.025, "mean_absolute_difference_as_percent_of_the_mean_size": 8.5, "mean_absolute_difference_in_changes_between_members_as_percent_of_their_mean_size": 5.1}, "RPBE against r²SCAN+rVV10": {"on_each_member's_sign": {"agree": 2, "disagree": 0}, "on_each_pair's_order": {"agree": 1, "disagree": 0}, "mean_difference": 0.03, "mean_absolute_difference_as_percent_of_the_mean_size": 67.8, "mean_absolute_difference_in_changes_between_members_as_percent_of_their_mean_size": 67.8}}}]}